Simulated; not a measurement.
{"formula": "Ba3Dy2O5Cl2", "space_group": "I4/mmm", "property": "relaxed structure and formation energy", "method": {"name": "r²SCAN", "program": "our DFT code", "known_error": "On compounds of trivalent lanthanides with 4f in the core in our tests, it missed measured volumes by 1.5% and five formation enthalpies by 0.1 eV per atom on average. Its competing phases and elements may have used one too. Put on one zero, their energies agreed within 0.13 meV per atom in nine of ten, but about one magnetic run in fifty ended in another state."}, "notes": ["A learned potential took the relaxation's first steps, and DFT finished it. No distortion of lower symmetry was looked for, except any that an order of spins or orbitals brings, so the crystal may be unstable against one.", "The hull is built from a list of measured and predicted phases of these elements, in the same method. Most of those were relaxed by a learned potential and then loosely by DFT, which in a few left the potential's cell as it was.", "A label such as Ba1 counts that element's sites, in the structure's order.", "Our list of phases has no other structure of this formula, so none was compared.", "Dy is calculated as trivalent, with its 4f electrons held in the core, so their moment and levels are left out. Its PAW file is pslibrary's, regenerated with an added f projector that was set by agreement with VASP.", "The gap in r²SCAN is usually too narrow, but the 4f levels that are left out, above all Pr's and Tb's, can really lie inside a wide gap, and make the real one narrower still."], "values": {"formation_energy_eV_per_atom": -3.334, "energy_above_hull_meV_per_atom": 0, "band_gap_eV": 4.1, "gap_is_direct": true, "least_direct_gap_eV": 4.1, "density_g_per_cm3": 6.05, "volume_Å3_per_atom": 20.31, "magnetic_order_without_4f_moments": "none", "dimensions_of_bonding": 3, "is_polar": false, "nearest_neighbours_Å": {"Dy–O": 2.13, "Ba–O": 2.74, "Dy–Cl": 2.99}, "neighbours": {"Ba1": "12 O (4 at 3.13 and 8 at 3.27 Å) [BaO₁₂ cuboctahedron]", "Ba2": "4 O at 2.74 Å and 5 Cl (4 at 3.31 and 1 at 3.32 Å)", "Dy": "5 O (1 at 2.13 and 4 at 2.23 Å) and 1 Cl at 2.99 Å [DyO₅Cl octahedron, uneven bonds, angles 83 to 97°]", "O1": "2 Dy at 2.13 Å (180° apart) and 4 Ba at 3.13 Å", "O2": "2 Dy at 2.23 Å (165° apart) and 4 Ba (2 at 2.74 and 2 at 3.27 Å)", "Cl": "1 Dy at 2.99 Å and 5 Ba (4 at 3.31 and 1 at 3.32 Å)"}, "shortest_distances_of_other_pairs_Å": {"Ba–Dy": 3.66}, "lowest_mixture_of_other_formulas": [{"formula": "BaDy2O4", "space_group": "Pnma", "share_of_atoms": 0.583, "formation_energy_eV_per_atom": -3.607, "structure_is_from": "the Materials Project"}, {"formula": "Ba2OCl2", "space_group": "Ibam", "share_of_atoms": 0.417, "formation_energy_eV_per_atom": -2.935, "structure_is_by_analogy": true}], "energy_above_that_mixture_meV_per_atom": -7}, "structure": {"cell": {"a": 4.423, "c": 24.914}, "sites": [["Ba", "2a", 0, 0, 0], ["Ba", "4e", 0, 0, 0.1617], ["Dy", "4e", 0, 0, 0.4146], ["O", "2b", 0, 0, 0.5], ["O", "8g", 0, 0.5, 0.0968], ["Cl", "4e", 0, 0, 0.2948]], "relaxed_in": "r²SCAN", "before_relaxation": {"source": "a calculated one from the Open Quantum Materials Database", "space_group": "I4/mmm", "cell": {"a": 4.425, "c": 24.816}, "sites": [["Ba", "2a", 0, 0, 0], ["Ba", "4e", 0, 0, 0.1632], ["Dy", "4e", 0, 0, 0.4141], ["O", "2b", 0, 0, 0.5], ["O", "8g", 0, 0.5, 0.0976], ["Cl", "4e", 0, 0, 0.2936]]}}, "notes_on_the_results": {"notes": ["The formation energy is relative to bcc Ba, hcp Dy (with weak ferromagnetic 5d moments in r²SCAN; another order or stacking of that metal may lie slightly lower), O₂ molecules and Cl₂ molecules.", "The relaxed crystal is itself among the listed phases, one from OQMD.", "Formation energies here have false steps from one lanthanide to the next. In our tests against measurement, and relative to La₂O₃, the sesquioxides in plain r²SCAN are bound too weakly by 0.4 eV for each Pr, 0.25 for Nd and 0.1 for Sm, and too strongly for Tb to Tm. The steps are smaller in alloys. The energy above the hull mostly cancels these steps. These calculations overstate the lanthanides' contraction. In our r²SCAN tests against measured cells, insulators' volumes were typically 2% too large with Pr or Nd and 1 to 2% too small with Dy to Tm, against 0.5% too large with Y, La or Lu.", "No moments survive from a start with parallel spins.", "The band gap is direct, at the zone-boundary point k = (0, 0, 1). The valence bands are as high at Γ, to within 0.01 eV. Here k is in the reciprocal axes of the conventional cell."]}, "run_times": {"relaxation_and_ground_state": ["Our DFT code, r²SCAN single point, 2 runs (12 atoms): 7 s (144 k-points) and 10 s (49 k-points, spin-polarised) on 4 vCPUs (AMD EPYC).", "Our DFT code, r²SCAN relaxation (12 atoms, 49 k-points, 5 steps): 9 s on 4 vCPUs (AMD EPYC).", "Our DFT code, r²SCAN single point with band energies, 2 runs (12 atoms, 49 k-points): 7 s (bands at 7 k-points) and 14 s (bands at 46 k-points) on 4 vCPUs (AMD EPYC).", "Together these used 3.1 vCPU-minutes."]}}